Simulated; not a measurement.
{"step": "H2* + F* → HF* + H*", "face": "D0₂₃-ZrAl₃(110)", "about": "Part of a network of reactions for the thermal atomic layer deposition of ZrAl3 on itself. The slab was cut from the crystal at rev-vdW-DF2's lattice (a = 4.007, c = 17.296 Å), and is 8.6 Å thick, with its lowest 57% of atoms held and Al outermost. In rev-vdW-DF2 it had the lowest surface energy of 26 endings of 5 low-index faces that aren't polar, each in its smallest cell, at chemical potentials midway between those of the film's equilibria with its two neighbouring solids. In rev-vdW-DF2's tests of this slab with Cl, CO and an adatom, a finer k-mesh than the energies' moved an energy of adsorption by up to 0.03 eV (1.9%), a wider cell (where the site was the same) by 0.01 eV (0.7%), and more held layers by 0.05 eV (3.6%), where the percentages are of those energies' mean size. The film is taken to be this form of the crystal, though it may grow in another, or be amorphous.", "method": "Plane-wave PAW DFT in our DFT code. rev-vdW-DF2 made the structures and vibrations, from starts that learned potentials proposed, and r²SCAN+rVV10, optB88-vdW and RPBE are single points on those structures. optB88-vdW is close kin to rev-vdW-DF2, so their agreement shows little, and RPBE has no dispersion, so it binds large fragments too weakly. A star marks what is adsorbed. Each fragment is alone in its cell on a clean face, where a film that grows is crowded and rough. Energies are electronic, with no zero-point energy unless they say so. The slab is Al66Zr18, with its lowest 48 atoms held, in a cell of 1.47 nm² by 25 Å, with a dipole correction. Its k-mesh is 2×2 shifted for structures and 3×3 shifted for energies, which are extrapolated from a Gaussian smearing of 0.2 eV. Each energy had a search for lower electronic states. rev-vdW-DF2's also tested for a magnet, and the other methods have spin only where it found one. Wavenumbers are with the slab held still, so by the reduced mass the stretch of a bond to one of its atoms is too low, by up to about half where that atom is much the lighter. Reactants and products are each at their lowest found, and apart, from runs that aren't among those timed here. For a metal complex that any cycle doses, a whole silane, H2, O2, O3 and N2O, that is only among the forms in which it lands from the gas. Atoms count as bonded within 1.22 times the sum of their covalent radii plus 0.1 Å, and hollows of different stacking aren't told apart.", "search": "The learned potential PET-MAD began 18 scans and 40 guesses with the bonds half made, and refined the lowest, which it also tried at 24 other places. Another learned potential climbed from 32 copies of the lowest tops. DFT tried 4 of the lowest paths, and a lower one may exist. Moves between sites and conformers are taken to be faster than the step. One calculator jumped between all these structures, which is the likely cause of any warning on its trajectory's energy.", "known_errors": ["Against 15 barriers of small molecules on Ru, Rh, Ir and NiAl, derived from measurements (three are those of functionals that match molecular beams, one of them RPBE), the mean absolute error was 0.41 eV (46% of the mean size) in rev-vdW-DF2, 0.50 (55%) in r²SCAN+rVV10, 0.35 (39%) in optB88-vdW and 0.16 (18%) in RPBE. On average rev-vdW-DF2 put the 7 from the gas 0.56 eV (77%) too low, the 5 splittings on the surface 0.29 eV (31%) too low and the 3 recombinations 0.28 eV (22%) too high. In rev-vdW-DF2, 29 differences between them of over 0.2 eV (0.87 on average) were 58% off, and 86% had the right sign. So rev-vdW-DF2 missed our pass mark (0.2 eV and 25%, with differences under 50% off and 85% right in sign). RPBE met it. Trends between faces are barely tested. No measured case had a halogen, a precursor or a large ligand, or was on Mo or a silicide.", "A random 162 steps were searched again on PET-MAD alone, about three times as hard and from another seed. In rev-vdW-DF2 its top was over 0.1 eV lower (about 14% of a typical barrier) in 24, and that much higher in 11. Only 10 of the lower ones were converged saddles that lead to the products, and those were at most 0.5 eV lower.", "As a test of the program alone, VASP made r²SCAN+rVV10 single points on the same structures for 1099 steps of smaller fragments without spin. Its barriers differed from our DFT code's by a mean 0.004 eV (0.6% of their mean size), and by at most 0.03."], "outcome": "In DFT a rough band between a minimum of the reactants and one of the products showed no saddle above both, so the top is the highest minimum on it.", "top_above_the_reactants_eV": {"rev-vdW-DF2": 1.52, "r²SCAN+rVV10": 1.57, "optB88-vdW": 1.63, "RPBE": 1.53, "range": "0.11 eV, 7% of their mean size (0.11 eV without RPBE)"}, "reaction_energy_eV": {"rev-vdW-DF2": 1.38, "r²SCAN+rVV10": 1.42, "optB88-vdW": 1.49, "RPBE": 1.34, "range": "0.15 eV, 11% of their mean size (0.11 eV without RPBE)", "signs": "agree"}, "rates": {"about": "By transition-state theory, at kT/h over the highest in free energy of the top and the two sides, with no tunnelling, diffusion or count of equivalent paths. Where two fragments meet, a constant is per site, and is to be multiplied by both coverages. The adsorbate's atoms vibrate harmonically on a rigid slab, with imaginary modes and those under 50 cm⁻¹ raised to that, which understates the entropy of what is loosely bound.", "°C": [200, 300, 400], "forward": {"rev-vdW-DF2_zero_point_change_to_the_top_eV": 0.09, "rev-vdW-DF2_prefactor_over_the_top_at_300_°C_per_s": "4.6e+11", "log10_rate_constant_per_s": {"rev-vdW-DF2": [-5.4, -2.5, -0.5], "r²SCAN+rVV10": [-6.0, -3.0, -0.8], "optB88-vdW": [-6.6, -3.5, -1.3], "RPBE": [-5.5, -2.6, -0.5], "range": [1.2, 1.0, 0.8], "range_without_RPBE": [1.2, 1.0, 0.8]}}, "backward": {"rev-vdW-DF2_zero_point_change_to_the_top_eV": 0.01, "rev-vdW-DF2_prefactor_over_the_top_at_300_°C_per_s": "2.6e+13", "log10_rate_constant_per_s": {"rev-vdW-DF2": [11.7, 12.1, 12.4], "r²SCAN+rVV10": [11.6, 12.0, 12.3], "optB88-vdW": [11.6, 12.0, 12.3], "RPBE": [11.2, 11.7, 12.0], "range": [0.5, 0.4, 0.4], "range_without_RPBE": [0.1, 0.1, 0.1]}}}, "in_rev-vdW-DF2": {"apart": {"H2*": "no bond to the slab", "F*": "F to 2 Al", "HF*": "F to 1 Al", "H*": "H to 2 Al"}, "along_the_path": {"before": {"eV_against_the_top_on_the_structures_mesh": -1.21, "parting_H1–H2_Å": 0.75, "forming_H1–F3_Å": 2.61, "bonded": "F to 1 Al"}, "top": {"eV_against_the_top_on_the_structures_mesh": 0.0, "parting_H1–H2_Å": 2.0, "forming_H1–F3_Å": 0.97, "bonded": "H to 1 Al and 1 Zr; F to 1 Al"}, "after": {"eV_against_the_top_on_the_structures_mesh": 0.0, "parting_H1–H2_Å": 2.0, "forming_H1–F3_Å": 0.97, "bonded": "H to 1 Al and 1 Zr; F to 1 Al"}}, "at_the_top": {"bonds_to_the_slab_Å": {"H2–Al(s)": [1.78], "H2–Zr(s)": [2.02], "F3–Al(s)": [2.32]}, "own_bonds_Å": {"H1–F3": 0.97}, "bader_charge_e": -0.87, "bader_charges_e": {"H1": 0.65, "H2": -0.73, "F3": -0.79}, "work_function_eV": {"clean": 4.21, "with_it": 4.22}, "d_band_centre_of_the_bonded_atoms_when_clean_eV": 1.24, "largest_move_of_a_slab_atom_Å": 0.13, "wavenumbers_cm-1": "34 79 106 219 423 601 1063 1190 3258", "structure_Å": "H1 0.00 0.00 1.50; H2 0.88 1.40 0.39; F3 -0.77 0.29 2.01; Zr(s) 0.83 0.53 -1.43; Al(s) 0.32 3.05 0.01; Al(s) -1.76 0.98 0.03"}}, "notes": ["Another path has a saddle in rev-vdW-DF2, at +0.11 eV from this top."], "run_times": ["a search for a fragment's poses with the learned potential PET-MAD (86 atoms): 144 s on 16 vCPUs (AMD EPYC).", "a search for a step's saddles with the learned potential PET-MAD (87 atoms): 2,088 s on 16 vCPUs (Intel Xeon).", "rev-vdW-DF2 search for a saddle and its ends in our DFT code, with the learned potential PET-MAD choosing the steps, 2 runs (87 atoms): 476 to 5,087 s each on 16 vCPUs (AMD EPYC, Intel Xeon).", "rev-vdW-DF2 relaxation of a slab in our DFT code (84 atoms): 34 s on 16 vCPUs (Intel Xeon).", "rev-vdW-DF2 single point on a slab in our DFT code, with a search for lower electronic states, 3 runs (84 to 87 atoms): 63 to 272 s each on 16 vCPUs (AMD EPYC, Intel Xeon).", "r²SCAN+rVV10 single point on a slab in our DFT code, with a search for lower electronic states, 2 runs (84 to 87 atoms): 88 to 99 s each on 16 vCPUs (AMD EPYC).", "optB88-vdW single point on a slab in our DFT code, with a search for lower electronic states, 2 runs (84 to 87 atoms): 46 to 56 s each on 16 vCPUs (AMD EPYC, Intel Xeon).", "RPBE single point on a slab in our DFT code, with a search for lower electronic states, 2 runs (84 to 87 atoms): 29 to 31 s each on 16 vCPUs (AMD EPYC).", "searches for saddles and their ends with a learned potential, and not DFT (87 atoms): 27 s on one shared H100.", "rev-vdW-DF2 force constants of an adsorbate by finite differences in our DFT code (87 atoms): 179 s on 16 vCPUs (AMD EPYC)."]}